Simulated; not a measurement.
{"material": "amorphous SiO₂/largely crystalline HfO₂ with an oxide layer of 50% Al and 50% Po", "family": "dipole layers between amorphous silica and largely crystalline hafnia", "design": {"dopant": "Al", "codopant": "Po", "share": 50}, "added_cations_1e14_per_cm2": {"Al": 3.63, "Po": 3.63}, "method": "Learned potentials made this structure. NEP89 quenched the two films, and PET-MAD relaxed them, and then, with every mass set to 25 u, melted the middle of the stack at 5000 K, held it at 3200 K for 4.5 ps, cooled it to 1400 K in 9 ps and then to 100 K, and relaxed it. r²SCAN at 500 eV (PAW, Γ point, dipole correction) then relaxed it for up to 12 steps, towards 0.12 eV/Å. Atoms tagged 0 stayed where the potentials put them, and those tagged 2 moved as one body. The undoped stacks' and crystalline oxides' values were calculated beforehand in the DFT code, with the same PAW files. A threshold shift is the vacuum step of a blank, which is the same stack with a layer of HfO₂, less this stack's.", "check_against_measurements": "This method missed its check: for six elements, differences between mean shifts were 0.32 V off, where 0.25 was allowed and predicting no change gives 0.44. That supports a large change's direction, and not its size. The other quantities are unchecked. Measured with Al alone, in other stacks: +40 mV for each 10¹⁴/cm² (Suarez-Segovia et al., IEEE Electron Device Letters), and +0.12 V for 0.56 nm of its oxide (Zheng et al., IEEE Transactions on Electron Devices, 2022). No measured shift was compared for Po.", "limits": "There is no silicon channel, gate metal or fixed charge, and the layer was put at the interface by hand. The potentials have no explicit long-range electrostatics. PET-MAD's energies favour large dipoles more than r²SCAN's do, so it probably exaggerates differences between layers. The slab's free faces can set its gap. The melt's height is fixed by an assumed volume for each oxide, which the added thickness mostly repeats.", "note": "This is one small glass. Its step scatters from glass to glass by 0.6 to 1.2 V, depending on the layer, so only the mean of many is a prediction. A state's shares are as the DFT code divides it among the atoms, and another division would give other shares.", "zero_of_the_shifts": "The blank only adds HfO₂ to HfO₂, which should shift nothing, yet its vacuum step lies 0.26 ± 0.05 V from that of the stack with no layer, for an unknown cause. So the zero of these shifts is unsure by about that much, and those from the blank were mostly more negative than the measured ones.", "threshold_shift_of_all_cells_V": {"mean": -0.625, "standard_error": 0.078, "cells": 123, "mean_from_the_stack_with_no_layer": -0.358}, "r2SCAN": {"vacuum_step_hafnia_less_silica_eV": -2.899, "slab_gap_eV": 2.797, "highest_filled_state_shares": {"Si": 0.03, "O": 0.96, "Hf": 0.0, "Po": 0.0, "Al": 0.01}, "lowest_empty_state_shares": {"Si": 0.02, "O": 0.48, "Hf": 0.07, "Po": 0.43, "Al": 0.0}, "threshold_shift_V": 1.205, "largest_force_left_eV_per_angstrom": 0.105, "dopants": {"Al": {"effective_coordination_number": 3.8, "oxygen_bond_angstrom": 1.78, "share_of_its_oxygens_on_Si": 0.71, "share_of_its_oxygens_on_Hf": 0.14}, "Po": {"effective_coordination_number": 4.68, "oxygen_bond_angstrom": 2.189, "share_of_its_oxygens_on_Si": 0.42, "share_of_its_oxygens_on_Hf": 0.63}}, "Si_O_Si_bridges": 40, "oxygens_on_one_Si": 18, "O_O_bonds": 0}, "structure_from_the_learned_potentials": {"cell_angstrom": [10.5, 10.5, 29.0], "elements": "Si O O O O O Si O O O O O Si Si O Si O O O Si O O O Si O Si Si Si O O Si Si O Si Si Si O O O Si Si O Si O O Si O O O O O Si O Si O O O O Si O Si O Si O O O O O O O O O O O O O O O Hf Hf O O O O O Hf Hf Hf Hf O O O O O O O Hf O Hf Hf O Hf O Hf Hf O O O O O Hf O O O O O O Hf O O O Hf O O Hf Hf O Hf O O Hf O Hf Hf O Hf O O O O O O Hf Hf O O Po Al O O Al Po Al O O O O O O O Al O Po O O Po", "tags": "1101111100111111100001001000011101100010000010000010101010100010111001111112221212212121112122112122222122211121121221121211111222122122111222111111111111111111111111", "positions_angstrom": [[2.657, 4.308, 15.724], [9.493, 3.033, 12.348], [5.498, 1.942, 7.75], [7.515, 7.899, 13.424], [1.11, 4.393, 19.518], [3.727, 7.685, 9.984], [2.531, 6.75, 9.415], [10.344, 1.877, 10.136], [8.62, 5.064, 6.65], [3.021, 6.167, 7.957], [3.52, 0.5, 12.422], [4.05, 4.381, 12.356], [5.121, 8.256, 10.627], [5.461, 3.501, 11.997], [1.98, 7.605, 15.913], [7.549, 9.504, 13.555], [6.047, 6.859, 11.231], [2.45, 4.68, 5.748], [6.457, 4.384, 7.979], [3.416, 8.642, 6.211], [3.221, 0.674, 7.39], [7.933, 5.833, 9.385], [1.993, 8.897, 7.007], [6.089, 3.212, 6.928], [7.873, 9.483, 15.184], [8.752, 9.887, 7.272], [2.376, 6.126, 6.442], [6.188, 8.374, 7.762], [5.011, 3.895, 5.924], [3.595, 1.416, 9.787], [0.041, 10.057, 13.291], [4.35, 0.809, 11.097], [9.232, 0.253, 5.973], [7.142, 5.677, 10.812], [9.304, 4.56, 12.868], [0.744, 7.982, 7.534], [3.233, 3.182, 7.743], [9.786, 8.64, 7.445], [1.155, 7.599, 9.064], [7.53, 5.58, 7.766], [8.826, 3.444, 6.552], [0.48, 1.343, 7.59], [0.002, 1.269, 6.031], [3.533, 9.895, 5.181], [2.18, 5.582, 10.423], [3.462, 3.5, 6.144], [7.404, 2.807, 6.08], [4.726, 8.61, 7.145], [8.807, 0.345, 8.592], [3.287, 2.171, 5.237], [2.506, 7.378, 18.424], [3.953, 1.818, 8.292], [1.173, 4.101, 15.119], [2.821, 0.724, 5.784], [1.548, 3.176, 11.79], [9.991, 2.781, 5.624], [5.366, 2.029, 11.41], [9.069, 2.975, 8.094], [2.893, 6.672, 16.887], [6.768, 6.92, 7.344], [9.789, 1.638, 8.651], [0.836, 6.633, 6.604], [0.284, 2.221, 11.664], [7.237, 9.408, 7.098], [5.106, 9.93, 10.718], [6.324, 3.355, 13.375], [6.228, 4.342, 10.856], [3.229, 7.18, 5.53], [1.272, 0.677, 5.27], [8.196, 5.42, 12.058], [6.185, 10.3, 13.362], [6.182, 8.356, 9.344], [6.261, 6.105, 18.956], [3.605, 5.526, 20.147], [0.196, 5.406, 12.715], [10.068, 5.441, 23.77], [2.01, 5.446, 23.809], [7.579, 3.698, 22.001], [4.665, 2.252, 16.976], [0.862, 0.191, 23.39], [8.772, 1.484, 15.761], [10.105, 3.69, 21.812], [2.012, 8.94, 23.809], [8.922, 10.191, 13.02], [4.812, 5.452, 23.751], [2.524, 0.385, 18.977], [3.443, 8.945, 22.275], [2.962, 3.73, 19.285], [5.949, 5.437, 17.048], [9.642, 3.416, 17.585], [4.814, 1.952, 23.753], [3.26, 1.924, 20.213], [10.104, 7.192, 21.813], [4.853, 7.197, 21.792], [0.57, 0.823, 12.447], [9.967, 7.156, 18.153], [8.696, 5.448, 22.297], [0.65, 1.383, 18.934], [8.695, 1.948, 22.297], [0.863, 7.193, 23.391], [7.581, 7.2, 22.002], [6.104, 0.2, 23.384], [4.812, 8.95, 23.749], [5.665, 10.312, 19.856], [0.864, 3.692, 23.392], [2.324, 0.192, 21.991], [4.852, 3.696, 21.796], [4.62, 0.518, 18.314], [8.023, 5.875, 16.984], [8.812, 5.454, 20.052], [6.105, 3.699, 23.384], [8.92, 1.994, 20.217], [7.377, 0.343, 18.908], [7.252, 5.45, 23.814], [3.603, 5.64, 15.398], [2.327, 3.696, 21.994], [10.068, 8.948, 23.769], [7.645, 10.498, 16.891], [7.557, 8.412, 17.313], [2.014, 1.942, 23.809], [6.221, 8.46, 19.693], [6.105, 7.2, 23.381], [6.158, 6.474, 15.31], [3.744, 9.167, 20.051], [7.96, 7.262, 18.962], [7.891, 7.44, 15.389], [3.581, 3.022, 15.497], [3.444, 1.945, 22.277], [7.255, 1.952, 23.819], [7.577, 0.202, 22.003], [7.305, 2.645, 14.914], [7.252, 8.951, 23.815], [3.443, 5.447, 22.277], [9.598, 0.157, 19.638], [2.324, 7.195, 21.99], [8.695, 8.951, 22.295], [8.856, 8.789, 20.134], [4.712, 3.925, 18.101], [9.84, 6.848, 14.848], [4.852, 0.198, 21.796], [10.072, 1.942, 23.765], [10.103, 0.188, 21.81], [4.537, 7.204, 19.506], [9.787, 3.757, 19.626], [6.205, 1.169, 16.029], [0.954, 9.477, 19.623], [4.502, 6.389, 13.367], [2.13, 9.354, 15.579], [8.853, 4.276, 14.54], [2.393, 6.262, 13.125], [2.069, 4.814, 11.943], [0.807, 7.405, 19.631], [4.436, 9.846, 13.351], [2.327, 5.075, 17.226], [1.96, 10.323, 17.073], [0.616, 10.219, 14.884], [4.459, 8.28, 12.396], [0.586, 8.572, 12.978], [6.35, 3.628, 16.263], [9.617, 10.41, 17.545], [0.669, 6.936, 13.549], [2.751, 2.246, 17.818], [0.324, 1.315, 16.634], [3.648, 9.52, 14.834], [4.462, 6.889, 17.396], [10.037, 5.092, 16.282]]}, "structure_after_r2SCAN": {"cell_angstrom": [10.5, 10.5, 29.0], "elements": "Si O O O O O Si O O O O O Si Si O Si O O O Si O O O Si O Si Si Si O O Si Si O Si Si Si O O O Si Si O Si O O Si O O O O O Si O Si O O O O Si O Si O Si O O O O O O O O O O O O O O O Hf Hf O O O O O Hf Hf Hf Hf O O O O O O O Hf O Hf Hf O Hf O Hf Hf O O O O O Hf O O O O O O Hf O O O Hf O O Hf Hf O Hf O O Hf O Hf Hf O Hf O O O O O O Hf Hf O O Po Al O O Al Po Al O O O O O O O Al O Po O O Po", "tags": "1101111100111111100001001000011101100010000010000010101010100010111001111112221212212121112122112122222122211121121221121211111222122122111222111111111111111111111111", "positions_angstrom": [[2.916, 4.392, 15.562], [9.666, 3.078, 12.343], [5.498, 1.942, 7.75], [7.734, 7.954, 13.196], [1.327, 4.585, 19.276], [3.725, 7.694, 9.995], [2.536, 6.766, 9.388], [10.382, 1.911, 10.119], [8.62, 5.064, 6.65], [3.021, 6.167, 7.957], [3.665, 0.549, 12.442], [4.243, 4.411, 12.248], [5.11, 8.319, 10.568], [5.61, 3.481, 11.903], [2.19, 7.669, 15.725], [7.79, 9.56, 13.306], [6.061, 6.752, 11.207], [2.45, 4.68, 5.748], [6.457, 4.384, 7.979], [3.416, 8.642, 6.211], [3.221, 0.674, 7.39], [8.012, 5.861, 9.346], [1.993, 8.897, 7.007], [6.089, 3.212, 6.928], [8.105, 9.553, 14.937], [8.752, 9.887, 7.272], [2.376, 6.126, 6.442], [6.188, 8.374, 7.762], [5.011, 3.895, 5.924], [3.552, 1.508, 9.805], [0.294, 10.099, 13.127], [4.367, 0.861, 11.043], [9.232, 0.253, 5.973], [7.257, 5.656, 10.763], [9.496, 4.634, 12.777], [0.744, 7.982, 7.534], [3.233, 3.182, 7.743], [9.786, 8.64, 7.445], [1.16, 7.613, 9.072], [7.53, 5.58, 7.766], [8.826, 3.444, 6.552], [0.48, 1.343, 7.59], [0.002, 1.269, 6.031], [3.533, 9.895, 5.181], [2.23, 5.572, 10.369], [3.462, 3.5, 6.144], [7.404, 2.807, 6.08], [4.726, 8.61, 7.145], [8.807, 0.345, 8.592], [3.287, 2.171, 5.237], [2.765, 7.502, 18.205], [3.953, 1.818, 8.292], [1.413, 4.151, 15.03], [2.821, 0.724, 5.784], [1.709, 3.21, 11.728], [9.991, 2.781, 5.624], [5.462, 2.018, 11.326], [9.069, 2.975, 8.094], [3.161, 6.761, 16.673], [6.768, 6.92, 7.344], [9.789, 1.638, 8.651], [0.836, 6.633, 6.604], [0.437, 2.275, 11.589], [7.237, 9.408, 7.098], [5.041, 9.986, 10.551], [6.486, 3.372, 13.278], [6.442, 4.269, 10.782], [3.229, 7.18, 5.53], [1.272, 0.677, 5.27], [8.348, 5.456, 11.993], [6.421, 10.347, 13.128], [6.227, 8.332, 9.36], [6.513, 6.258, 18.749], [3.839, 5.685, 19.905], [0.382, 5.462, 12.621], [10.314, 5.617, 23.519], [2.256, 5.623, 23.558], [7.825, 3.875, 21.75], [4.958, 2.376, 16.765], [1.108, 0.368, 23.139], [9.066, 1.558, 15.52], [10.351, 3.867, 21.562], [2.258, 9.116, 23.558], [9.186, 10.202, 12.796], [5.058, 5.629, 23.5], [2.777, 0.532, 18.773], [3.689, 9.122, 22.024], [3.184, 3.903, 19.017], [6.215, 5.533, 16.857], [9.864, 3.584, 17.365], [5.06, 2.128, 23.502], [3.475, 2.107, 19.967], [10.35, 7.369, 21.562], [5.099, 7.374, 21.541], [0.81, 0.891, 12.342], [10.24, 7.282, 17.942], [8.942, 5.625, 22.046], [0.901, 1.54, 18.695], [8.941, 2.125, 22.046], [1.109, 7.37, 23.14], [7.827, 7.377, 21.75], [6.35, 0.377, 23.134], [5.058, 9.126, 23.498], [5.95, 10.475, 19.618], [1.11, 3.868, 23.141], [2.57, 0.369, 21.74], [5.098, 3.872, 21.545], [4.882, 0.694, 18.111], [8.288, 5.995, 16.785], [9.058, 5.616, 19.817], [6.351, 3.876, 23.133], [9.152, 2.151, 19.972], [7.653, 0.475, 18.646], [7.498, 5.627, 23.563], [3.836, 5.742, 15.251], [2.573, 3.872, 21.743], [10.314, 9.125, 23.518], [7.937, 10.595, 16.628], [7.824, 8.511, 17.068], [2.26, 2.118, 23.558], [6.465, 8.626, 19.431], [6.351, 7.376, 23.13], [6.405, 6.5, 15.068], [3.989, 9.343, 19.808], [8.218, 7.41, 18.739], [8.132, 7.511, 15.153], [3.894, 3.153, 15.277], [3.69, 2.121, 22.026], [7.501, 2.128, 23.568], [7.823, 0.378, 21.752], [7.604, 2.76, 14.75], [7.498, 9.128, 23.564], [3.689, 5.624, 22.026], [9.841, 0.316, 19.381], [2.57, 7.372, 21.739], [8.941, 9.127, 22.044], [9.11, 8.949, 19.89], [4.963, 4.056, 17.894], [10.091, 6.964, 14.686], [5.098, 0.375, 21.545], [10.318, 2.119, 23.514], [10.349, 0.365, 21.559], [4.785, 7.356, 19.261], [10.019, 3.911, 19.392], [6.478, 1.271, 15.806], [1.204, 9.619, 19.39], [4.768, 6.416, 13.17], [2.38, 9.415, 15.41], [9.061, 4.416, 14.44], [2.619, 6.294, 13.001], [2.275, 4.823, 11.88], [1.066, 7.553, 19.405], [4.685, 9.915, 13.271], [2.588, 5.167, 17.072], [2.222, 10.443, 16.87], [0.871, 10.286, 14.723], [4.675, 8.35, 12.314], [0.881, 8.632, 12.82], [6.672, 3.706, 16.155], [9.899, 10.517, 17.313], [0.932, 6.995, 13.378], [2.992, 2.386, 17.551], [0.629, 1.39, 16.409], [3.958, 9.533, 14.773], [4.733, 7.008, 17.17], [10.296, 5.246, 16.143]]}, "run_times": ["melt and quench of 2 cells with the learned potential PET-MAD, 64 runs (166 atoms): 2,505 to 5,119 s each on 4 vCPUs (AMD EPYC, Intel Xeon).", "r²SCAN relaxation, 127 runs (166 atoms): 404 to 3,787 s each on 16 vCPUs (AMD EPYC, Intel Xeon).", "HSE06 single point, 4 runs (166 atoms): 652 to 1,815 s each on 16 vCPUs (AMD EPYC, Intel Xeon)."]}